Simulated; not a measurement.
{"formula": "BiMoF6", "space_group": "R-3", "property": "dielectric response", "method": {"name": "r²SCAN+U (U = 2.7 eV on Mo) finite displacements for the vibrations and the Born charges, by forces and Berry phases, and HSE06 perturbation theory for the electronic permittivity, at 0 K, in its magnetic order", "program": "dft", "known_error": "In our tests of this method on magnetic insulators in which HSE06 gave a value, most of them with a U, the electronic permittivity was typically 5% from the measured one (12 crystals, whose mean errors reached 10%), and the static one typically 7% (15, many measured at room temperature, whose mean errors reached 21%), but no tested crystal had a moment on a 4d or 5d metal."}, "notes": ["Perturbation theory here doesn't take r²SCAN with spin, so the electronic permittivity is HSE06's, on the same structure.", "The indices and the reflectance, at normal incidence, hold well below the gap and above the vibrations, and the polarisability is by Clausius and Mossotti's relation. A single permittivity is a mean over directions, and the single index and the reflectance follow from the mean electronic permittivity. The principal indices are listed lowest first, and the birefringence is their spread.", "Tensors have x along a and y in the plane of a and b, and a Born tensor is that of the atom at its site's listed position, with a row for each direction of the field.", "The listed frequencies are harmonic, at Γ and transverse, with each degenerate set given once. Stability away from Γ wasn't calculated.", "The values leave out spin–orbit coupling.", "The remaining notes are on the crystal's structure and ground state.", "The gap in r²SCAN+U may be too narrow, but a U on Mo or W can also open a gap in a crystal that is really a metal.", "r²SCAN+U can choose the wrong magnetic order, or give one to a crystal that really has none."], "caution": "The crystal's structure or ground state is in some doubt; see the notes after the results.", "structure": {"cell": {"a": 5.388, "c": 15.496}, "sites": [["Bi", "3a", 0, 0, 0], ["Mo", "3b", 0, 0, 0.5], ["F", "18f", 0.0208, 0.3648, 0.2465]], "relaxed_in": "r²SCAN+U (U = 2.7 eV on Mo)", "starting_structure": "a calculated one from the Alexandria database"}, "values": {"static_permittivity": 8.02, "electronic_permittivity": 2.66, "ionic_permittivity": 5.36, "refractive_index": 1.63, "principal_refractive_indices": [1.615, 1.615, 1.663], "birefringence": 0.048, "reflectance_below_the_gap": 0.058, "electronic_polarisability_Å3_per_formula_unit": 11.0, "static_permittivity_tensor": [[7.61, 0, 0], [0, 7.61, 0], [0, 0, 8.83]], "electronic_permittivity_tensor": [[2.61, 0, 0], [0, 2.61, 0], [0, 0, 2.76]], "born_charges_e": [{"site": "Bi", "mean": 4.37, "tensor": [[4.22, -0.42, 0], [0.42, 4.22, 0], [0, 0, 4.65]]}, {"site": "Mo", "mean": 3.62, "tensor": [[3.41, 0.65, 0], [-0.65, 3.41, 0], [0, 0, 4.04]]}, {"site": "F", "mean": -1.33, "tensor": [[-1.62, -0.58, 1.04], [-0.5, -0.92, 0.57], [0.99, 0.58, -1.45]]}], "infrared_active_frequencies_cm-1": [108, 114, 151, 195, 239, 245, 389, 401], "permittivity_that_each_adds": [0.74, 0.37, 0.18, 0.08, 0.87, 1.16, 1.25, 0.71], "other_optical_frequencies_cm-1": [105, 185, 229, 240, 459, 560], "highest_polar_longitudinal_frequency_cm-1": 567}, "ground_state": {"method": "r²SCAN+U", "program": "dft", "energy_above_hull_meV_per_atom": 56, "magnetic_order": "ferromagnetic", "kind_of_order_is_decided_in_this_method": false}, "notes_on_the_results": {"notes": ["Of the 5.36 that the ions add to the mean permittivity, 1.25 comes from the vibration at 389 cm⁻¹ (kinetic energy 64% F and 36% Mo), 1.16 from that at 245 cm⁻¹ (81% F and 10% Bi) and 0.87 from that at 239 cm⁻¹ (71% F and 20% Bi). The lowest vibration that adds 0.1 or more is at 108 cm⁻¹ (62% F, 28% Bi and 11% Mo), and adds 0.74. The polar vibrations' mean frequency, weighted by what each adds and taken over inverse squares, is 190 cm⁻¹.", "The lowest optical vibration's kinetic energy is 100% F, and the highest one's 100% F.", "The structure's symmetry forbids piezoelectricity.", "For comparison, the crystal was relaxed again and calculated wholly in PBEsol, with a U of 4.38 eV on Mo. Its volume there is 6.2% larger. Its gap on the k-mesh is then 3.50 eV. That gives a mean electronic permittivity of 2.75 and a static one of 7.64, with the lowest vibration at 89 cm⁻¹. That relaxation, and any run in PBEsol with phonons or Berry phases, count in this record's times, but not in its values.", "The remaining notes are on the crystal's structure and ground state.", "The magnetic order is undecided, since the lowest states are too close to rank with confidence.", "The gap depends on the order: in r²SCAN+U and on the same k-points, another state, with opposed spins and no net moment, has a gap that is 0.25 eV wider."]}, "run_times": {"this_property": ["r²SCAN+U finite-difference Γ-point phonons with their ground state (8 atoms, 81 k-points, spin-polarised): 29 s on 16 vCPUs (AMD EPYC).", "r²SCAN+U single point with Berry-phase polarisation, 9 runs (8 atoms, 5×5×5 k-mesh, spin-polarised): 12 to 44 s each on 4 vCPUs (Intel Xeon), summing to 5.3 min.", "HSE06 single point (8 atoms, 25 k-points, spin-polarised): 11 s on 16 vCPUs (Intel Xeon).", "HSE06 DFPT permittivity and Born charges with their ground state (8 atoms, 25 k-points, further k-points of its own for the field's response, spin-polarised): 2.4 min on 16 vCPUs (Intel Xeon).", "PBEsol+U single point, 2 runs (8 atoms, spin-polarised): 6 s (81 k-points) and 12 s (320 k-points) on 4 vCPUs (AMD EPYC).", "PBEsol+U relaxation (8 atoms, 81 k-points, spin-polarised, 6 steps): 11 s on 4 vCPUs (AMD EPYC).", "PBEsol+U single point with band energies, 2 runs (8 atoms, 320 k-points, spin-polarised): 12 s (bands at 38 k-points) and 18 s (bands at 91 k-points) on 4 vCPUs (AMD EPYC).", "PBEsol+U DFPT Γ-point phonons, permittivity and Born charges with their ground state (8 atoms, 4×4×4 k-mesh, further k-points of its own for the field's response, spin-polarised): 33 s on 16 vCPUs (Intel Xeon).", "Together these used 82 vCPU-minutes."]}}